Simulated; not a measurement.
{"property": "formation energy and charge levels of a defect in a 2D semiconductor or insulator", "host": "monolayer MoS₂ (2H) under 2% biaxial compression", "formula": "MoS2", "defect": "an adatom of Hf", "symbol": "Hf_ad", "series": ["Adatoms on monolayer MoS₂ under 2% biaxial compression, with what is put in changing", "Hf_ad in monolayer MoS₂, with the biaxial strain changing"], "method": "Plane-wave PAW DFT in our DFT code, on a free-standing monolayer that repeats only in its plane, with no symmetry and no vibrations. r²SCAN+rVV10 made 105 rough relaxations in a cell of 48 sites at one k-point, from different sites, remade bonds, random moves and net spins, and from the lowest neutral shapes among 120 relaxations in a learned potential. The search had no starts from the learned potential PET-MAD. In 3,051 other cases its starts gave a neutral form over 0.1 eV (4% of a typical gap) below the other first starts' in 1.0%, and such a form of another defect in 2.4%. That test covered only neutral states. r²SCAN+rVV10 relaxed the lowest few at each charge in the main cell of 108 sites at Γ, and HSE06, which has no dispersion here, relaxed the lowest few of those, and each charge's shape at the next. r²SCAN+rVV10 also tried HSE06's lowest. rev-vdW-DF2 relaxed only r²SCAN+rVV10's lowest, or failing that HSE06's. Each of these three functionals has its own lattice, which is strained and held. Forces were brought under 0.025 eV/Å. The charges from −2 to +2 were tried. The screened hybrid is a single point on HSE06's structure. It is r²SCAN with a share of exact exchange that follows the sheet's calculated screening, from 6% at short range to 100% at long range. Spin–orbit coupling is only in the values that name it, which are single points with any moment along the normal. Each listed charge's lowest state in the main cell was tested by our DFT code's search for lower electronic states. A charged cell is corrected to a lone defect by our own form of the dielectric-slab correction (after Komsa and others, Phys. Rev. X 4, 031044), with r²SCAN+rVV10's static polarisabilities and the far atoms' potentials.", "lab_check_and_known_error": "This kind missed its lab check for levels, sites and ionisation energies, and passed it for the type of doping. The levels were measured by tunnelling in Mo and W dichalcogenides on substrates, while these sheets are free, and are themselves uncertain by 0.1 to 0.35 eV. With spin–orbit shifts added, HSE06's one-electron levels missed 21 measured depths by 0.30 eV on average (14% of the gap, against a mark of 10%), mostly by being shallower, and ordered 87% of clearly different pairs rightly. Its charge transition levels missed 12 by 0.29 eV (15%), the screened hybrid's by 0.27 (14%), and both ordered only 55% rightly. HSE06 had the measured type of doping in 24 of 26 cases, and the site, shape or spin in 10 of 14, some of them measured on thicker crystals, and two hosts' ionisation energies missed by 3% on average. Before doubtful measurements were set aside those were 25 of 29, 10 of 15 and, for three hosts, 6%. No formation energy was checked against a measurement. In r²SCAN+rVV10, and mostly in Mo and W dichalcogenides, a cell about twice as large moved formation energies and levels by 0.02 eV on average (under 1% of the mean energy or gap), though a shallow carrier's can move by 0.2. In that functional VASP repeated 49 formation energies to 0.02 eV on average (0.7% of their mean size), and 99 levels to under 0.01 eV (0.3% of the gap). In 59 cases from across this kind, a search with three times the starts found an HSE06 state that was over 0.1 eV lower (4% of a typical gap) at 10 of 195 charges, by up to 0.85 eV, though at none in a Mo or W dichalcogenide.", "definitions": "A defect counts as named while its guests stay near their sites and no other atom leaves its own by most of a bond. Other defects of the same atoms, such as swaps, weren't searched in full. Charge transition levels are thermodynamic, between the lowest shapes and spins found at each charge, and include the weakly screened energy of charging a sheet in vacuum. Of the band gaps, only the screened hybrid's and G₀W₀'s have that energy too, so a level just beyond another method's edge (a negative depth) can be inside a free sheet's gap. The screened hybrid's depths can be a few tenths of an eV too large, as its gap is mostly wider than G₀W₀'s and lacks spin–orbit coupling. A substrate or a dielectric would narrow the gap, and make donors and acceptors shallower. A carrier spreads over the cell if its mean weight on the outer half of the atoms is over 60% of that on all. A charge that is only such a carrier isn't counted, and a method that doesn't hold a charge has no value for its levels. A defect that is positive at mid-gap acts as a donor, and one that is negative as an acceptor, while a neutral one may still be a deep trap. There two charges are given where a level lies within 0.1 eV, and a neutral defect's spread carrier counts as given up. The screening length is 2π times the in-plane polarisability. One-electron levels are Kohn–Sham eigenvalues above that method's valence band, aligned by the far atoms with no charge correction. They're among the ten bands on either side of the last filled one, less those that spread over the cell. Without spin or spin–orbit coupling each holds two electrons. HSE06's solid reservoirs have r²SCAN+rVV10's cells, which are scaled to its own minimum unless they hold layers, chains or molecules. In a limit that is rich in one of the host's elements, the monolayer sets the other's, and no further compound is considered. A method in which the monolayer is unstable against its elements has no such limits. Heights count from the bent sheet, and nearest atoms are in Å from the defect's middle, with z along the normal. Moments are Hirshfeld's. A small v is a vacancy.", "notes": ["In HSE06 and r²SCAN+rVV10 neutral Hf_ad is metastable, since the same atoms are lower as another defect, which is described at the end. No barrier between them was calculated, and no other neutral value is of that form.", "Hf_ad(-1) has another spin within 0.05 eV in HSE06, so its spin is undecided.", "At the charge 0 the atoms ended as another defect than HSE06's, or didn't settle, in rev-vdW-DF2, so those values are left out.", "In HSE06 the level to the charge -2 lies well inside the conduction band, and isn't listed.", "In HSE06 the charge +2 is stable over less than 0.15 eV, which is within the method's error.", "In HSE06 the charge -1 is stable over less than 0.15 eV, which is within the method's error."], "host_values": {"lattice_constants_Å": {"HSE06": [3.087], "r²SCAN+rVV10": [3.109], "rev-vdW-DF2": [3.107]}, "bonds_in_HSE06_Å": {"Mo–S": [2.37]}, "band_gap_eV": {"HSE06": 2.5, "screened hybrid": 3.01, "r²SCAN+rVV10": 2.03, "rev-vdW-DF2": 1.81, "r²SCAN+rVV10 with spin–orbit coupling": 1.92}, "valence_band_from_the_vacuum_eV": {"HSE06": -6.28, "screened hybrid": -6.58, "r²SCAN+rVV10": -6.1, "rev-vdW-DF2": -6.07, "r²SCAN+rVV10 with spin–orbit coupling": -6.03}, "static_screening_length_in_r²SCAN+rVV10_Å": 41.1, "formation_energy_eV_per_formula_unit": {"HSE06": -2.88, "r²SCAN+rVV10": -2.73, "rev-vdW-DF2": -2.64}}, "formation_energy_when_neutral_eV": {"caution": "Some of these results are doubtful; see the notes after them.", "from hcp Hf": {"HSE06": 4.09, "r²SCAN+rVV10": 3.85}, "notes_on_the_results": {"caution": ["At the charge 0 the same atoms were 2.3 eV lower as another defect, in HSE06, which isn't counted."]}}, "energy_released_as_the_free_neutral_atom_joins_the_sheet_eV": {"HSE06": 2.02, "r²SCAN+rVV10": 2.83}, "charge_with_the_Fermi_level_at_mid_gap": {"HSE06": "+1", "screened hybrid": "+1", "r²SCAN+rVV10": "+1 or 0"}, "charges_stable_within_the_gap": {"HSE06": [2, 1, 0, -1], "screened hybrid": [2, 1, 0, -1]}, "charge_transition_levels": [{"transition": "(+2/+1)", "from_the_vacuum_eV": {"HSE06": -6.21, "screened hybrid": -6.28, "r²SCAN+rVV10": -6.32, "rev-vdW-DF2": -6.49, "r²SCAN+rVV10 with spin–orbit coupling": -6.32}, "above_the_valence_band_eV": {"HSE06": 0.07, "screened hybrid": 0.29, "r²SCAN+rVV10": -0.22, "rev-vdW-DF2": -0.42, "r²SCAN+rVV10 with spin–orbit coupling": -0.29}, "below_the_conduction_band_eV": {"HSE06": 2.43, "screened hybrid": 2.72, "r²SCAN+rVV10": 2.25, "rev-vdW-DF2": 2.23, "r²SCAN+rVV10 with spin–orbit coupling": 2.21}}, {"transition": "(+1/0)", "caution": "Some of these results are doubtful; see the notes after them.", "from_the_vacuum_eV": {"HSE06": -4.89, "screened hybrid": -4.95, "r²SCAN+rVV10": -5.08, "r²SCAN+rVV10 with spin–orbit coupling": -5.1}, "above_the_valence_band_eV": {"HSE06": 1.39, "screened hybrid": 1.63, "r²SCAN+rVV10": 1.02, "r²SCAN+rVV10 with spin–orbit coupling": 0.93}, "below_the_conduction_band_eV": {"HSE06": 1.11, "screened hybrid": 1.39, "r²SCAN+rVV10": 1.0, "r²SCAN+rVV10 with spin–orbit coupling": 0.99}, "notes_on_the_results": {"caution": ["At the charge 0 the same atoms were 2.3 eV lower as another defect, in HSE06, which isn't counted."]}}, {"transition": "(0/-1)", "caution": "Some of these results are doubtful; see the notes after them.", "from_the_vacuum_eV": {"HSE06": -3.85, "screened hybrid": -3.95, "r²SCAN+rVV10": -4.04, "r²SCAN+rVV10 with spin–orbit coupling": -4.04}, "above_the_valence_band_eV": {"HSE06": 2.43, "screened hybrid": 2.63, "r²SCAN+rVV10": 2.06, "r²SCAN+rVV10 with spin–orbit coupling": 1.99}, "below_the_conduction_band_eV": {"HSE06": 0.07, "screened hybrid": 0.39, "r²SCAN+rVV10": -0.03, "r²SCAN+rVV10 with spin–orbit coupling": -0.06}, "notes_on_the_results": {"caution": ["At the charge 0 the same atoms were 2.3 eV lower as another defect, in HSE06, which isn't counted. At the charge -1 the same atoms were 3.0 eV lower as another defect, in HSE06, which isn't counted."]}}], "agreement_of_the_methods": "HSE06 and r²SCAN+rVV10 agree on the sign of the formation energy from the elements, and span 0.24 eV, or 6% of the largest. HSE06, screened hybrid and r²SCAN+rVV10 agree on its charge at mid-gap, though a level lies close to there. From the vacuum, the 4 functionals' (+2/+1) levels span 0.28 eV, or 11% of HSE06's gap. From the vacuum, the 3 functionals' (+1/0) levels span 0.19 eV, or 8% of HSE06's gap. From the vacuum, the 3 functionals' (0/-1) levels span 0.19 eV, or 8% of HSE06's gap.", "states": [{"charge": 2, "method": "HSE06", "net_spin_μB": 2, "structure": "One Hf lies 1.61 Å beyond the sheet's outer plane of atoms, in line with a site of Mo along the normal, with 3 S at 2.43 Å and 1 Mo at 3.18 Å.", "largest_moments_μB": ["Hf 1.37", "S 0.06", "S 0.06", "S 0.06", "Mo 0.06", "Mo 0.05", "Mo 0.05"], "Bader_charges_e": ["Hf +1.59"], "one_electron_levels_in_the_gap_eV": {"HSE06": ["0.39 (×2): up, filled, 55% on Hf, 24% on S, 21% on Mo", "1.48: up, empty, 39% on Hf, 33% on S, 28% on Mo", "1.86 (×2): up, empty, 39% on Mo, 37% on S, 25% on Hf", "2.31: up, empty, 43% on Hf, 37% on Mo, 20% on S", "1.86: down, empty, 39% on Mo, 36% on S, 25% on Hf", "2.04 (×4): down, empty, 44% on Mo, 38% on S, 18% on Hf"], "r²SCAN+rVV10 with spin–orbit coupling": ["0.29: filled", "0.38: filled", "0.99: empty", "1.28 (×2): empty", "1.40 (×2): empty", "1.45 (×2): empty", "1.51: empty", "1.82: empty"]}, "charge_correction_eV": 3.82, "nearest_atoms": ["Hf 0.00 0.00 3.23", "S -1.58 -0.91 1.63", "S 1.58 -0.91 1.63", "S 0.00 1.83 1.63", "Mo 0.00 0.00 0.05"], "next_states_found": [{"higher_by_eV": {"HSE06": 0.2}, "net_spin_μB": 2, "structure": "One Hf lies 1.23 Å beyond the sheet's outer plane of atoms, in a hollow, with 3 S at 2.29 Å and 3 Mo at 3.26 Å. The sheet bends by 0.2 Å across the cell."}, {"higher_by_eV": {"HSE06": 0.3}, "net_spin_μB": 0, "structure": "One Hf lies 1.23 Å beyond the sheet's outer plane of atoms, in a hollow, with 3 S at 2.27 and 2.31 (×2) Å and 3 Mo at 3.25 (×2) and 3.30 Å. The sheet bends by 0.2 Å across the cell. Its moments are opposed (a broken-symmetry state), so this isn't a true gap between multiplets."}]}, {"charge": 1, "method": "HSE06", "net_spin_μB": 3, "structure": "One Hf lies 1.72 Å beyond the sheet's outer plane of atoms, in line with a site of Mo along the normal, with 3 S at 2.49 Å and 1 Mo at 3.27 Å.", "largest_moments_μB": ["Hf 1.85", "S 0.10", "S 0.10", "S 0.10", "Mo 0.09", "Mo 0.09", "Mo 0.09"], "Bader_charges_e": ["Hf +1.24"], "one_electron_levels_in_the_gap_eV": {"HSE06": ["0.83 (×2): up, filled, 57% on Hf, 24% on S, 20% on Mo", "1.15: up, filled, 51% on Hf, 27% on S, 22% on Mo", "2.13 (×2): up, empty, 41% on Mo, 39% on S, 20% on Hf", "2.40: up, empty, 55% on Mo, 25% on S, 20% on Hf", "2.13: down, empty, 43% on Mo, 40% on S, 17% on Hf", "2.30 (×3): down, empty, 48% on Mo, 44% on S, 7% on Hf", "2.32: down, empty, 49% on Mo, 44% on S, 6% on Hf"], "r²SCAN+rVV10 with spin–orbit coupling": ["0.64: filled", "0.73: filled", "0.91: filled", "1.53 (×2): empty", "1.65: empty", "1.70 (×2): empty", "1.76 (×2): empty", "1.86: empty"]}, "charge_correction_eV": 0.98, "nearest_atoms": ["Hf 0.00 0.00 3.33", "S 0.00 1.82 1.63", "S 1.58 -0.91 1.63", "S -1.58 -0.91 1.63", "Mo 0.00 0.00 0.06"], "next_states_found": [{"higher_by_eV": {"HSE06": 0.31}, "net_spin_μB": 1, "structure": "One Hf lies 1.20 Å beyond the sheet's outer plane of atoms, in a hollow, with 3 S at 2.26 and 2.29 (×2) Å and 3 Mo at 3.22, 3.26 and 3.28 Å. The sheet bends by 0.1 Å across the cell."}, {"higher_by_eV": {"HSE06": 0.41}, "net_spin_μB": 3, "structure": "One Hf lies 1.35 Å beyond the sheet's outer plane of atoms, in a hollow, with 3 S at 2.33 Å and 3 Mo at 3.36 Å. The sheet bends by 0.2 Å across the cell."}]}, {"charge": 0, "method": "HSE06", "net_spin_μB": 0, "structure": "One Hf lies 1.19 Å beyond the sheet's outer plane of atoms, in a hollow, with 3 S at 2.26 Å and 3 Mo at 3.25 Å.", "Bader_charges_e": ["Hf +1.72"], "one_electron_levels_in_the_gap_eV": {"HSE06": ["1.15 (×2): up, filled, 50% on Mo, 33% on S, 17% on Hf", "2.12: up, empty, 45% on Mo, 42% on S, 13% on Hf", "2.38: up, empty, 71% on Hf, 20% on S, 9% on Mo", "1.15 (×2): down, filled, 50% on Mo, 33% on S, 17% on Hf", "2.12: down, empty, 45% on Mo, 42% on S, 13% on Hf", "2.38: down, empty, 71% on Hf, 20% on S, 9% on Mo"], "r²SCAN+rVV10 with spin–orbit coupling": ["1.01 (×2): filled", "1.04 (×2): filled", "1.62 (×2): empty", "1.90 (×4): empty"]}, "nearest_atoms": ["Hf 0.00 0.00 2.89", "S -1.76 1.02 1.90", "S 1.76 1.01 1.89", "S 0.00 -2.03 1.88", "Mo 0.01 1.72 0.13", "Mo -1.49 -0.87 0.13", "Mo 1.49 -0.87 0.13"], "next_states_found": [{"higher_by_eV": {"HSE06": 0.07}, "net_spin_μB": 4, "structure": "One Hf lies 1.64 Å beyond the sheet's outer plane of atoms, in line with a site of Mo along the normal, with 3 S at 2.41 (×2) and 2.47 Å and 1 Mo at 3.20 Å."}, {"higher_by_eV": {"HSE06": 0.26}, "net_spin_μB": 2, "structure": "One Hf lies 1.32 Å beyond the sheet's outer plane of atoms, in a hollow, with 3 S at 2.31 Å and 3 Mo at 3.31 and 3.35 (×2) Å. The sheet bends by 0.1 Å across the cell."}]}, {"charge": -1, "method": "HSE06", "net_spin_μB": 1, "structure": "One Hf lies 1.31 Å beyond the sheet's outer plane of atoms, in a hollow, with 3 S at 2.30 Å and 3 Mo at 3.33 Å. The sheet bends by 0.1 Å across the cell.", "largest_moments_μB": ["Hf 0.75", "Mo 0.06", "Mo 0.06", "Mo 0.06"], "Bader_charges_e": ["Hf +1.40"], "one_electron_levels_in_the_gap_eV": {"HSE06": ["1.36 (×2): up, filled, 50% on Mo, 34% on S, 16% on Hf", "1.74: up, filled, 62% on Hf, 20% on S, 19% on Mo", "2.28: up, empty, 38% on S, 32% on Mo, 30% on Hf", "1.45 (×2): down, filled, 53% on Mo, 36% on S, 12% on Hf", "2.26: down, empty, 46% on Mo, 44% on S, 10% on Hf"], "r²SCAN+rVV10 with spin–orbit coupling": ["1.18: filled", "1.22: filled", "1.28: filled", "1.32: filled", "1.45: filled", "1.75: empty", "1.78: empty"]}, "charge_correction_eV": 0.82, "nearest_atoms": ["Hf 0.00 0.00 3.02", "S 1.76 1.01 1.93", "S -1.76 1.01 1.93", "S 0.00 -2.03 1.92", "Mo 0.00 1.70 0.16", "Mo 1.48 -0.86 0.16", "Mo -1.48 -0.86 0.16"], "next_states_found": [{"higher_by_eV": {"HSE06": 0.03}, "net_spin_μB": 5, "structure": "One Hf lies 1.59 Å beyond the sheet's outer plane of atoms, in line with a site of Mo along the normal, with 3 S at 2.39 Å and 1 Mo at 3.18 Å."}, {"higher_by_eV": {"HSE06": 0.21}, "net_spin_μB": 3, "structure": "One Hf lies 1.29 Å beyond the sheet's outer plane of atoms, in a hollow, with 3 S at 2.31 Å and 3 Mo at 3.26 and 3.31 (×2) Å. The sheet bends by 0.2 Å across the cell."}]}], "lowest_neutral_shapes_of_the_search": [{"method": "r²SCAN+rVV10, roughly, in the small cell", "above_the_lowest_eV": 0.0, "net_spin_μB": 0, "structure": "One Hf lies 1.19 Å beyond the sheet's outer plane of atoms, in a hollow, with 3 S at 2.26 Å and 3 Mo at 3.26 Å."}, {"method": "r²SCAN+rVV10, roughly, in the small cell", "above_the_lowest_eV": 0.09, "net_spin_μB": 4, "structure": "One Hf lies 1.64 Å beyond the sheet's outer plane of atoms, in line with a site of Mo along the normal, with 3 S at 2.41 (×2) and 2.47 Å and 1 Mo at 3.21 Å."}, {"method": "r²SCAN+rVV10, roughly, in the small cell", "above_the_lowest_eV": 0.46, "net_spin_μB": 4, "structure": "One Hf lies 1.40 Å beyond the sheet's outer plane of atoms, in a hollow, with 3 S at 2.34 Å and 3 Mo at 3.40, 3.48 and 3.53 Å."}, {"method": "r²SCAN+rVV10, roughly, in the small cell", "above_the_lowest_eV": 0.97, "net_spin_μB": 2, "structure": "One Hf lies 1.87 Å beyond the sheet's outer plane of atoms, in a hollow, with 3 S at 2.55 Å and 3 Mo at 3.89 Å."}], "the_same_neutral_atoms_as_another_defect": {"lower_by_eV": {"HSE06": 2.27, "r²SCAN+rVV10": 2.01}, "method": "HSE06", "net_spin_μB": 0, "structure": "One S lies 2.77 Å beyond the sheet's outer plane of atoms, leaning from its nearest atom, with 1 Hf at 2.21 Å. One Hf lies 0.74 Å outwards and 0.54 Å sideways from a site of S, with 5 S at 2.21, 2.63, 2.65, 3.09 and 3.18 Å and 4 Mo at 2.89, 2.91, 3.24 and 3.78 Å."}, "run_times": ["r²SCAN+rVV10 single point in our DFT code (48 atoms): 12 s on 4 vCPUs (AMD EPYC).", "r²SCAN+rVV10 rough relaxations of the search, up to eight in turn, in our DFT code, 18 runs (49 atoms): 116 to 4,886 s each on 4 vCPUs (AMD EPYC 9755).", "relaxations with a learned potential, and not DFT (49 atoms): 8 s on one shared H100.", "r²SCAN+rVV10 single point in our DFT code, 7 runs (108 to 109 atoms): 25 to 158 s each on 16 vCPUs (AMD EPYC, AMD EPYC 9755).", "r²SCAN+rVV10 relaxation in our DFT code, 19 runs (109 atoms): 67 to 354 s each on 16 vCPUs (AMD EPYC 9755).", "HSE06 single point in our DFT code (108 atoms): 11 s on one H200.", "HSE06 relaxation in our DFT code, 17 runs (109 atoms): 14 to 51 s each on one H100.", "r²SCAN+rVV10 search for a lower electronic state in our DFT code, 9 runs (109 atoms): 277 to 1,872 s each on 16 vCPUs (AMD EPYC 9755).", "HSE06 search for a lower electronic state in our DFT code, 8 runs (109 atoms): 32 to 108 s each on one H100.", "screened hybrid single point in our DFT code (108 atoms): 22 s on one H200.", "screened hybrid single point with a search for a lower electronic state in our DFT code, 5 runs (109 atoms): 35 to 79 s each on one H100.", "rev-vdW-DF2 single point in our DFT code (108 atoms): 20 s on 16 vCPUs (AMD EPYC).", "rev-vdW-DF2 relaxation with a search for a lower electronic state in our DFT code, 5 runs (109 atoms): 207 to 267 s each on 16 vCPUs (AMD EPYC 9755, Intel Xeon 6975P-C).", "r²SCAN+rVV10 spin–orbit single point in our DFT code (108 atoms): 13 s on one H200.", "r²SCAN+rVV10 spin–orbit single point with a search for a lower electronic state in our DFT code, 5 runs (109 atoms): 18 to 35 s each on one H100."]}